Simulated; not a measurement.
{"step": "cyclo[C(CH3)CH2CH2CH2CH2]* → cyclo[C(CH3)CH2CH2CH2CH]* + H*", "face": "Rh(111)", "about": "Part of a network of reactions for the thermal atomic layer deposition of Rh on itself. The slab was cut from the crystal at rev-vdW-DF2's lattice (a = 3.811 Å), and is 6.6 Å thick, with its lowest 50% of atoms held. In rev-vdW-DF2's tests of this slab with Cl, CO and an adatom, a finer k-mesh than the energies' moved an energy of adsorption by up to 0.01 eV (0.6%), a wider cell (where the site was the same) by 0.04 eV (2.1%), and more held layers by 0.06 eV (3.0%), where the percentages are of those energies' mean size. The clean slab has no moment in rev-vdW-DF2, but r²SCAN+rVV10 has a magnetic state that is 3 meV an atom lower, which isn't used.", "method": "Plane-wave PAW DFT in our DFT code. rev-vdW-DF2 made the structures and vibrations, from starts that learned potentials proposed, and r²SCAN+rVV10, optB88-vdW and RPBE are single points on those structures. optB88-vdW is close kin to rev-vdW-DF2, so their agreement shows little, and RPBE has no dispersion, so it binds large fragments too weakly. A star marks what is adsorbed. Each fragment is alone in its cell on a clean face, where a film that grows is crowded and rough. Energies are electronic, with no zero-point energy unless they say so. The slab is Rh64, with its lowest 32 atoms held, in a cell of 1.01 nm² by 25 Å, with a dipole correction. Its k-mesh is 2×2 shifted for structures and 3×3 shifted for energies, which are extrapolated from a Gaussian smearing of 0.2 eV. Each energy had a search for lower electronic states. rev-vdW-DF2's also tested for a magnet, and the other methods have spin only where it found one. Wavenumbers are with the slab held still, so by the reduced mass the stretch of a bond to one of its atoms is too low, by up to about half where that atom is much the lighter. Reactants and products are each at their lowest found, and apart, from runs that aren't among those timed here. Atoms count as bonded within 1.22 times the sum of their covalent radii plus 0.1 Å, and hollows of different stacking aren't told apart.", "search": "The learned potential PET-MAD began 18 scans and 40 guesses with the bonds half made, and refined the lowest, which it also tried at 24 other places. Another learned potential climbed from 32 copies of the lowest tops. DFT tried 3 of the lowest paths, and a lower one may exist. Moves between sites and conformers are taken to be faster than the step. One calculator jumped between all these structures, which is the likely cause of any warning on its trajectory's energy.", "known_errors": ["Against 15 barriers of small molecules on Ru, Rh, Ir and NiAl, derived from measurements (three are those of functionals that match molecular beams, one of them RPBE), the mean absolute error was 0.41 eV (46% of the mean size) in rev-vdW-DF2, 0.50 (55%) in r²SCAN+rVV10, 0.35 (39%) in optB88-vdW and 0.16 (18%) in RPBE. On average rev-vdW-DF2 put the 7 from the gas 0.56 eV (77%) too low, the 5 splittings on the surface 0.29 eV (31%) too low and the 3 recombinations 0.28 eV (22%) too high. In rev-vdW-DF2, 29 differences between them of over 0.2 eV (0.87 on average) were 58% off, and 86% had the right sign. So rev-vdW-DF2 missed our pass mark (0.2 eV and 25%, with differences under 50% off and 85% right in sign). RPBE met it. Trends between faces are barely tested. No measured case had a halogen, a precursor or a large ligand, or was on Mo or a silicide.", "A random 162 steps were searched again on PET-MAD alone, about three times as hard and from another seed. In rev-vdW-DF2 its top was over 0.1 eV lower (about 14% of a typical barrier) in 24, and that much higher in 11. Only 10 of the lower ones were converged saddles that lead to the products, and those were at most 0.5 eV lower.", "As a test of the program alone, VASP made r²SCAN+rVV10 single points on the same structures for 1099 steps of smaller fragments without spin. Its barriers differed from our DFT code's by a mean 0.004 eV (0.6% of their mean size), and by at most 0.03."], "outcome": "The top is a saddle that was converged on DFT's forces, with a negative curvature along its mode. DFT relaxations from its two sides gave the structures before and after it. Those could stop at 0.05 eV/Å, so either may be a shelf and no true minimum.", "top_above_the_reactants_eV": {"rev-vdW-DF2": 0.22, "r²SCAN+rVV10": 0.23, "optB88-vdW": 0.25, "RPBE": 0.16, "range": "0.09 eV, 42% of their mean size (0.03 eV without RPBE)"}, "reaction_energy_eV": {"rev-vdW-DF2": -0.51, "r²SCAN+rVV10": -0.59, "optB88-vdW": -0.43, "RPBE": -0.45, "range": "0.16 eV, 32% of their mean size (0.16 eV without RPBE)", "signs": "agree"}, "rates": {"about": "By transition-state theory, at kT/h over the highest in free energy of the top and the two sides, with no tunnelling, diffusion or count of equivalent paths. Where two fragments meet, a constant is per site, and is to be multiplied by both coverages. The adsorbate's atoms vibrate harmonically on a rigid slab, with imaginary modes and those under 50 cm⁻¹ raised to that, which understates the entropy of what is loosely bound.", "°C": [200, 300, 400], "forward": {"rev-vdW-DF2_zero_point_change_to_the_top_eV": -0.04, "rev-vdW-DF2_prefactor_over_the_top_at_300_°C_per_s": "5.9e+12", "log10_rate_constant_per_s": {"rev-vdW-DF2": [10.8, 11.2, 11.4], "r²SCAN+rVV10": [10.7, 11.1, 11.3], "optB88-vdW": [10.5, 10.9, 11.2], "RPBE": [11.5, 11.7, 11.9], "range": [1.0, 0.8, 0.7], "range_without_RPBE": [0.3, 0.3, 0.2]}}, "backward": {"rev-vdW-DF2_zero_point_change_to_the_top_eV": 0.07, "rev-vdW-DF2_prefactor_over_the_top_at_300_°C_per_s": "5.1e+12", "log10_rate_constant_per_s": {"rev-vdW-DF2": [4.2, 5.7, 6.7], "r²SCAN+rVV10": [3.2, 4.8, 6.0], "optB88-vdW": [4.7, 6.1, 7.1], "RPBE": [5.5, 6.8, 7.7], "range": [2.3, 2.0, 1.7], "range_without_RPBE": [1.5, 1.3, 1.1]}}}, "in_rev-vdW-DF2": {"apart": {"cyclo[C(CH3)CH2CH2CH2CH2]*": "C to 1 Rh", "cyclo[C(CH3)CH2CH2CH2CH]*": "C to 1 Rh (×2)", "H*": "H to 3 Rh"}, "along_the_path": {"before": {"eV_against_the_top_on_the_structures_mesh": -0.2, "parting_C6–H8_Å": 1.14, "bonded": "C to 1 Rh; H to 1 Rh"}, "top": {"eV_against_the_top_on_the_structures_mesh": 0.0, "parting_C6–H8_Å": 1.18, "bonded": "C to 1 Rh (×2)"}, "after": {"eV_against_the_top_on_the_structures_mesh": -0.37, "parting_C6–H8_Å": 2.16, "bonded": "C to 1 Rh (×2); H to 3 Rh"}}, "at_the_top": {"bonds_to_the_slab_Å": {"C5–Rh(s)": [2.12], "C6–Rh(s)": [2.52]}, "own_bonds_Å": {"C1–C5": 1.51, "C5–C6": 1.51, "C6–H8": 1.18, "C6–C9": 1.54, "C9–C12": 1.53, "C5–C15": 1.53, "C12–C15": 1.53}, "bader_charge_e": 0.04, "bader_charges_e": {"C1": 0.01, "C5": -0.07, "C6": -0.04, "C9": 0.05, "C12": 0.03, "C15": 0.02}, "work_function_eV": {"clean": 5.43, "with_it": 4.28}, "d_band_centre_of_the_bonded_atoms_when_clean_eV": -1.77, "largest_move_of_a_slab_atom_Å": 0.34, "wavenumbers_cm-1": "106i 59 66 72 152 183 208 279 288 340 417 538 583 685 799 813 835 886 895 949 961 967 1007 1071 1100 1121 1150 1173 1192 1209 1252 1274 1293 1314 1343 1382 1390 1397 1412 1428 2004 2675 2706 2830 2881 2890 2924 2943 2984 2993 2997", "structure_Å": "C1 0.00 0.00 2.81; H2 -0.96 0.45 2.51; H3 0.82 0.63 2.41; H4 0.07 0.06 3.92; C5 0.13 -1.44 2.37; C6 -1.03 -2.35 2.68; H7 -1.91 -1.83 3.10; H8 -1.48 -2.84 1.71; C9 -0.48 -3.52 3.52; H10 -0.55 -3.24 4.59; H11 -1.02 -4.46 3.37; C12 1.00 -3.60 3.11; H13 1.08 -4.18 2.16; H14 1.64 -4.12 3.83; C15 1.39 -2.14 2.88; H16 1.70 -1.67 3.84; H17 2.28 -2.03 2.21; Rh(s) -0.32 -1.80 0.33"}}, "run_times": ["a search for a fragment's poses with the learned potential PET-MAD (81 atoms): 673 s on 16 vCPUs (Intel Xeon).", "a search for a step's saddles with the learned potential PET-MAD (81 atoms): 494 s on 16 vCPUs (Intel Xeon).", "rev-vdW-DF2 search for a saddle and its ends in our DFT code, with the learned potential PET-MAD choosing the steps (81 atoms): 1,132 s on 16 vCPUs (Intel Xeon).", "rev-vdW-DF2 relaxation of a slab in our DFT code (64 atoms): 27 s on 16 vCPUs (AMD EPYC).", "rev-vdW-DF2 single point on a slab in our DFT code, with a search for lower electronic states, 3 runs (64 to 81 atoms): 18 to 323 s each on 16 vCPUs (AMD EPYC).", "r²SCAN+rVV10 single point on a slab in our DFT code, with a search for lower electronic states, 2 runs (64 to 81 atoms): 101 to 277 s each on 16 vCPUs (AMD EPYC, Intel Xeon).", "optB88-vdW single point on a slab in our DFT code, with a search for lower electronic states, 2 runs (64 to 81 atoms): 40 to 146 s each on 16 vCPUs (AMD EPYC, Intel Xeon).", "RPBE single point on a slab in our DFT code, with a search for lower electronic states, 2 runs (64 to 81 atoms): 29 to 59 s each on 16 vCPUs (AMD EPYC).", "searches for saddles and their ends with a learned potential, and not DFT (81 atoms): 23 s on one shared H100.", "rev-vdW-DF2 force constants of an adsorbate by finite differences in our DFT code, 3 runs (81 atoms): 527 to 862 s each on 16 vCPUs (AMD EPYC, Intel Xeon)."]}